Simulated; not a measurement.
{"formula": "AlVO4", "space_group": "P6_3mc", "property": "band gap", "method": {"name": "HSE06, without phonons or spin–orbit coupling, but for the values that name the coupling", "program": "dft"}, "caution": "The crystal's structure or ground state is in some doubt; see the notes after the results.", "values": {"band_gap_eV": 4.95, "gap_type": "direct", "valence_top_at": "M", "conduction_bottom_at": "M", "least_direct_gap_eV": 4.95, "band_gap_with_spin_orbit_eV": 4.94}, "structure": {"cell": {"a": 5.624, "c": 9.169}, "sites": [["Al", "2b", "1/3", "2/3", 0], ["V", "2b", "1/3", "2/3", 0.3754], ["O", "2b", "1/3", "2/3", 0.1903], ["O", "6c", 0.4977, 0.5023, 0.4369]], "relaxed_in": "r²SCAN", "starting_structure": "a calculated one from the Open Quantum Materials Database"}, "ground_state": {"method": "r²SCAN", "program": "dft", "energy_above_hull_meV_per_atom": 39, "band_gap_eV": 3.77, "magnetic_order": "none"}, "notes_on_the_results": {"notes": ["The valence bands are as high at Γ, to within 0.01 eV.", "The gap with spin–orbit coupling is HSE06's, less the 0.01 eV that the coupling takes from the gap in r²SCAN on this structure.", "The remaining notes are on the crystal's structure and ground state.", "The crystal lies 39 meV per atom above another structure of this formula, one from the Materials Project in space group P-1."], "on_the_method": {"known_error": "In our tests on 35 oxides of early transition metals to which it gave over 4 eV, HSE06's gap was always wider than the measured one, mostly an edge of absorption, by 1.0 eV on average."}}, "run_times": {"this_property": ["HSE06 single point with band energies (12 atoms, 32 k-points, bands at 2 k-points): 14 s on 16 vCPUs (AMD EPYC).", "r²SCAN+SOC single point with band energies (12 atoms, 48 k-points, with a search for the band edges over many further k-points): 21 s on 16 vCPUs (AMD EPYC).", "Together these used 9.3 vCPU-minutes.", "Of these, the runs added for a study of the band edges with spin–orbit coupling (methods run: r²SCAN+SOC) used 5.6 vCPU-minutes.", "A calculation may also rest on runs that weren't added for it."]}}